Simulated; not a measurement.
{"material": "amorphous SiO₂/largely crystalline HfO₂ with an oxide layer of 75% Sr and 25% Ba", "family": "dipole layers between amorphous silica and largely crystalline hafnia", "design": {"dopant": "Ba", "codopant": "Sr", "share": 75}, "added_cations_1e14_per_cm2": {"Ba": 1.81, "Sr": 5.44}, "method": "Learned potentials made this structure. NEP89 quenched the two films, and PET-MAD relaxed them, and then, with every mass set to 25 u, melted the middle of the stack at 5000 K, held it at 3200 K for 4.5 ps, cooled it to 1400 K in 9 ps and then to 100 K, and relaxed it. r²SCAN at 500 eV (PAW, Γ point, dipole correction) then relaxed it for up to 12 steps, towards 0.12 eV/Å. Atoms tagged 0 stayed where the potentials put them, and those tagged 2 moved as one body. The undoped stacks' and crystalline oxides' values were calculated beforehand in the DFT code, with the same PAW files. A threshold shift is the vacuum step of a blank, which is the same stack with a layer of HfO₂, less this stack's.", "check_against_measurements": "This method missed its check: for six elements, differences between mean shifts were 0.32 V off, where 0.25 was allowed and predicting no change gives 0.44. That supports a large change's direction, and not its size. The other quantities are unchecked. No measured shift was compared for Ba. Measured with Sr alone, in other stacks: the most negative of five caps of unknown dose (Kirsch et al., Applied Physics Letters, 2008), whose shifts were 0.25 to 0.6 V in size (Sivasubramani et al., VLSI Symposium 2007).", "limits": "There is no silicon channel, gate metal or fixed charge, and the layer was put at the interface by hand. The potentials have no explicit long-range electrostatics. PET-MAD's energies favour large dipoles more than r²SCAN's do, so it probably exaggerates differences between layers. The slab's free faces can set its gap. The melt's height is fixed by an assumed volume for each oxide, which the added thickness mostly repeats.", "note": "This is one small glass. Its step scatters from glass to glass by 0.6 to 1.2 V, depending on the layer, so only the mean of many is a prediction. A state's shares are as the DFT code divides it among the atoms, and another division would give other shares.", "zero_of_the_shifts": "The blank only adds HfO₂ to HfO₂, which should shift nothing, yet its vacuum step lies 0.26 ± 0.05 V from that of the stack with no layer, for an unknown cause. So the zero of these shifts is unsure by about that much, and those from the blank were mostly more negative than the measured ones.", "threshold_shift_of_all_cells_V": {"mean": -1.08, "standard_error": 0.088, "cells": 127, "mean_from_the_stack_with_no_layer": -0.823}, "r2SCAN": {"vacuum_step_hafnia_less_silica_eV": 0.831, "slab_gap_eV": 3.314, "highest_filled_state_shares": {"O": 0.93, "Si": 0.0, "Hf": 0.04, "Sr": 0.02, "Ba": 0.0}, "lowest_empty_state_shares": {"O": 0.69, "Si": 0.22, "Hf": 0.0, "Sr": 0.08, "Ba": 0.01}, "threshold_shift_V": -2.758, "largest_force_left_eV_per_angstrom": 0.108, "dopants": {"Ba": {"effective_coordination_number": 4.65, "oxygen_bond_angstrom": 2.653, "share_of_its_oxygens_on_Si": 0.4, "share_of_its_oxygens_on_Hf": 0.7}, "Sr": {"effective_coordination_number": 4.98, "oxygen_bond_angstrom": 2.501, "share_of_its_oxygens_on_Si": 0.7, "share_of_its_oxygens_on_Hf": 0.37}}, "Si_O_Si_bridges": 43, "oxygens_on_one_Si": 11, "O_O_bonds": 0}, "structure_from_the_learned_potentials": {"cell_angstrom": [10.5, 10.5, 29.0], "elements": "O O O O Si O O Si Si Si O O Si O O O O Si Si O O O O O Si Si O Si O O O O O Si Si Si O Si Si Si Si O O O O O O Si O O O O O O O O O O Si Si Si O O Si O O Si O O O Si O O O O O Hf O O Hf O O O O Hf O O O O O O O Hf O Hf O Hf O O Hf O O Hf Hf Hf Hf O Hf Hf O O Hf O O Hf O O O O O O Hf Hf O Hf O O O O O Hf Hf Hf O O Hf O Hf O O Hf O O O O O Sr O Sr Ba O Sr O O Sr O Sr Sr Ba O", "tags": "1011010000011000100100010110010101111111100011011001010111101110100100012111122221221221111122111222111211122112121221212111211212122222122112221111111111111111", "positions_angstrom": [[2.839, 6.673, 9.928], [8.428, 9.501, 7.314], [1.463, 2.656, 9.258], [4.037, 6.258, 12.278], [6.46, 1.243, 5.838], [7.286, 6.199, 11.014], [7.334, 5.438, 5.555], [0.918, 10.482, 6.352], [5.293, 10.36, 8.083], [8.407, 6.592, 6.013], [3.147, 2.494, 5.921], [7.525, 4.718, 14.195], [6.825, 7.723, 10.929], [2.041, 4.934, 5.891], [6.105, 4.55, 7.805], [6.341, 0.931, 7.43], [5.096, 0.091, 9.691], [0.314, 2.493, 8.165], [7.405, 8.448, 8.01], [1.673, 0.13, 9.996], [0.814, 1.424, 7.074], [8.409, 8.034, 5.183], [5.873, 8.886, 7.621], [4.836, 5.042, 10.152], [0.693, 5.272, 6.759], [4.764, 1.494, 10.478], [5.231, 2.684, 9.476], [3.574, 0.929, 5.966], [9.287, 2.164, 8.558], [3.255, 1.652, 11.014], [3.861, 0.274, 7.442], [5.666, 1.539, 11.84], [2.281, 0.068, 5.454], [0.717, 9.598, 9.191], [2.917, 6.247, 13.576], [0.793, 4.67, 11.867], [9.664, 3.279, 14.547], [1.293, 6.612, 9.525], [9.29, 1.095, 9.961], [8.738, 3.935, 13.441], [4.644, 1.049, 15.326], [7.872, 6.982, 7.505], [10.147, 10.115, 5.403], [5.003, 0.852, 5.168], [6.752, 8.572, 12.266], [0.705, 8.082, 9.792], [0.218, 3.897, 7.424], [7.302, 1.462, 12.239], [3.485, 5.11, 14.543], [9.927, 5.966, 5.988], [1.153, 6.205, 7.986], [5.177, 7.688, 10.408], [7.592, 0.254, 5.177], [5.08, 2.453, 14.692], [3.555, 4.084, 7.932], [7.571, 0.768, 13.617], [2.81, 7.763, 14.038], [7.888, 1.067, 10.732], [1.593, 1.822, 10.662], [6.264, 4.364, 6.173], [4.222, 6.443, 10.679], [9.711, 10.162, 9.407], [0.555, 5.436, 10.393], [4.898, 4.13, 8.845], [1.569, 3.262, 11.75], [6.743, 2.852, 5.723], [3.355, 4.049, 6.306], [9.706, 4.633, 12.287], [0.94, 9.397, 7.556], [4.732, 4.597, 5.618], [8.635, 9.6, 5.705], [7.517, 8.455, 9.613], [4.643, 9.626, 22.017], [9.242, 7.89, 16.309], [3.536, 9.541, 18.137], [5.957, 7.806, 20.152], [9.815, 4.411, 18.661], [7.412, 0.88, 23.776], [2.114, 9.624, 21.811], [0.872, 2.626, 23.399], [7.412, 7.882, 23.788], [0.486, 6.036, 18.099], [7.412, 4.375, 23.783], [4.969, 4.38, 23.825], [4.436, 1.133, 18.149], [4.968, 7.874, 23.828], [4.647, 2.628, 22.012], [8.53, 7.784, 20.027], [8.683, 9.69, 18.294], [8.519, 4.393, 20.222], [3.263, 4.422, 20.214], [5.764, 0.683, 16.491], [6.117, 2.627, 23.405], [9.89, 9.626, 22.02], [4.549, 4.46, 18.673], [3.304, 6.172, 18.231], [7.089, 2.55, 19.692], [4.97, 0.879, 23.828], [7.363, 6.135, 21.827], [6.116, 9.626, 23.408], [0.508, 2.817, 18.039], [3.27, 7.906, 20.178], [9.752, 0.966, 18.283], [0.867, 6.127, 23.401], [1.862, 2.636, 19.691], [1.949, 9.62, 19.576], [0.752, 9.502, 17.857], [3.529, 7.877, 22.296], [6.111, 6.128, 23.408], [0.756, 4.398, 20.066], [0.803, 0.861, 19.717], [8.776, 7.878, 22.31], [6.0, 4.373, 20.071], [7.362, 9.628, 21.823], [7.182, 6.104, 19.733], [4.646, 6.129, 22.009], [10.224, 4.38, 23.83], [3.212, 2.897, 18.184], [2.165, 7.88, 23.775], [8.482, 0.957, 20.131], [9.892, 6.13, 22.015], [1.852, 6.19, 19.691], [7.184, 9.506, 19.604], [3.31, 0.962, 20.005], [3.532, 4.378, 22.293], [5.714, 2.857, 18.072], [5.782, 6.054, 18.115], [2.119, 2.629, 21.811], [6.014, 0.728, 19.461], [2.165, 4.374, 23.768], [4.662, 7.805, 18.632], [3.534, 0.877, 22.294], [8.78, 4.379, 22.308], [10.225, 0.878, 23.828], [9.894, 2.63, 22.016], [0.87, 9.624, 23.4], [0.79, 7.923, 19.831], [8.782, 0.878, 22.305], [2.165, 0.875, 23.764], [6.254, 8.78, 17.843], [9.84, 7.902, 18.195], [2.116, 6.133, 21.815], [10.223, 7.875, 23.832], [7.367, 2.633, 21.822], [8.446, 5.907, 18.124], [1.529, 5.679, 12.878], [4.481, 9.203, 12.464], [3.284, 1.181, 16.296], [7.899, 9.83, 15.717], [1.7, 3.27, 15.622], [10.416, 1.641, 10.995], [8.485, 4.599, 10.076], [4.263, 10.285, 14.428], [8.456, 2.758, 18.207], [5.317, 4.1, 13.095], [7.771, 3.064, 12.321], [2.335, 9.355, 15.863], [7.525, 2.503, 15.86], [7.244, 6.516, 15.971], [9.401, 0.955, 16.38]]}, "structure_after_r2SCAN": {"cell_angstrom": [10.5, 10.5, 29.0], "elements": "O O O O Si O O Si Si Si O O Si O O O O Si Si O O O O O Si Si O Si O O O O O Si Si Si O Si Si Si Si O O O O O O Si O O O O O O O O O O Si Si Si O O Si O O Si O O O Si O O O O O Hf O O Hf O O O O Hf O O O O O O O Hf O Hf O Hf O O Hf O O Hf Hf Hf Hf O Hf Hf O O Hf O O Hf O O O O O O Hf Hf O Hf O O O O O Hf Hf Hf O O Hf O Hf O O Hf O O O O O Sr O Sr Ba O Sr O O Sr O Sr Sr Ba O", "tags": "1011010000011000100100010110010101111111100011011001010111101110100100012111122221221221111122111222111211122112121221212111211212122222122112221111111111111111", "positions_angstrom": [[2.914, 6.811, 9.764], [8.428, 9.501, 7.314], [1.465, 2.67, 9.245], [4.004, 6.401, 12.163], [6.46, 1.243, 5.838], [7.283, 6.147, 10.926], [7.334, 5.438, 5.555], [0.918, 10.482, 6.352], [5.293, 10.36, 8.083], [8.407, 6.592, 6.013], [3.147, 2.494, 5.921], [7.581, 4.838, 14.039], [6.856, 7.683, 10.886], [2.041, 4.934, 5.891], [6.105, 4.55, 7.805], [6.341, 0.931, 7.43], [5.091, 0.094, 9.687], [0.314, 2.493, 8.165], [7.405, 8.448, 8.01], [1.684, 0.143, 9.982], [0.814, 1.424, 7.074], [8.409, 8.034, 5.183], [5.873, 8.886, 7.621], [4.787, 5.034, 10.15], [0.693, 5.272, 6.759], [4.764, 1.514, 10.46], [5.226, 2.672, 9.422], [3.574, 0.929, 5.966], [9.287, 2.164, 8.558], [3.255, 1.668, 10.987], [3.861, 0.274, 7.442], [5.693, 1.616, 11.776], [2.281, 0.068, 5.454], [0.725, 9.61, 9.191], [2.946, 6.354, 13.515], [0.834, 4.708, 11.848], [9.732, 3.389, 14.363], [1.346, 6.659, 9.498], [9.298, 1.1, 9.951], [8.771, 4.031, 13.298], [4.709, 1.198, 15.06], [7.872, 6.982, 7.505], [10.147, 10.115, 5.403], [5.003, 0.852, 5.168], [6.737, 8.474, 12.249], [0.707, 8.099, 9.799], [0.218, 3.897, 7.424], [7.316, 1.557, 12.161], [3.612, 5.263, 14.458], [9.927, 5.966, 5.988], [1.153, 6.205, 7.986], [5.255, 7.68, 10.269], [7.592, 0.254, 5.177], [5.152, 2.599, 14.427], [3.555, 4.084, 7.932], [7.64, 0.867, 13.516], [2.812, 7.881, 13.913], [7.884, 1.081, 10.675], [1.6, 1.845, 10.654], [6.264, 4.364, 6.173], [4.242, 6.499, 10.576], [9.722, 10.172, 9.392], [0.696, 5.459, 10.368], [4.898, 4.13, 8.845], [1.567, 3.276, 11.734], [6.743, 2.852, 5.723], [3.355, 4.049, 6.306], [9.723, 4.738, 12.138], [0.94, 9.397, 7.556], [4.732, 4.597, 5.618], [8.635, 9.6, 5.705], [7.578, 8.453, 9.605], [4.817, 9.852, 21.735], [9.495, 8.103, 16.061], [3.688, 9.751, 17.857], [6.114, 8.03, 19.862], [9.989, 4.631, 18.404], [7.586, 1.106, 23.495], [2.288, 9.85, 21.529], [1.046, 2.852, 23.117], [7.585, 8.108, 23.506], [0.671, 6.251, 17.837], [7.585, 4.601, 23.501], [5.142, 4.606, 23.543], [4.58, 1.332, 17.885], [5.142, 8.1, 23.546], [4.821, 2.854, 21.73], [8.694, 8.004, 19.765], [8.835, 9.892, 18.037], [8.68, 4.624, 19.94], [3.435, 4.643, 19.92], [5.845, 0.825, 16.198], [6.29, 2.853, 23.124], [10.064, 9.852, 21.738], [4.722, 4.67, 18.377], [3.479, 6.389, 17.948], [7.257, 2.769, 19.419], [5.143, 1.105, 23.546], [7.536, 6.361, 21.546], [6.289, 9.852, 23.127], [0.671, 3.023, 17.799], [3.444, 8.124, 19.889], [9.945, 1.148, 18.058], [1.04, 6.353, 23.12], [2.035, 2.866, 19.429], [2.128, 9.845, 19.331], [0.884, 9.783, 17.652], [3.702, 8.103, 22.015], [6.285, 6.354, 23.127], [0.919, 4.621, 19.802], [0.985, 1.093, 19.499], [8.949, 8.104, 22.028], [6.16, 4.587, 19.771], [7.535, 9.854, 21.542], [7.342, 6.322, 19.46], [4.819, 6.355, 21.727], [10.398, 4.606, 23.548], [3.377, 3.107, 17.901], [2.339, 8.106, 23.493], [8.647, 1.175, 19.853], [10.065, 6.356, 21.734], [2.036, 6.406, 19.416], [7.339, 9.72, 19.343], [3.491, 1.177, 19.726], [3.705, 4.604, 22.012], [5.888, 3.056, 17.77], [5.962, 6.265, 17.817], [2.292, 2.855, 21.529], [6.186, 0.936, 19.158], [2.339, 4.6, 23.486], [4.83, 8.017, 18.334], [3.707, 1.103, 22.012], [8.953, 4.605, 22.027], [10.398, 1.104, 23.546], [10.068, 2.856, 21.734], [1.044, 9.85, 23.119], [0.964, 8.139, 19.556], [8.956, 1.104, 22.024], [2.338, 1.101, 23.483], [6.44, 8.967, 17.545], [10.002, 8.102, 17.977], [2.289, 6.359, 21.533], [10.396, 8.101, 23.55], [7.541, 2.859, 21.54], [8.636, 6.162, 17.871], [1.555, 5.696, 12.886], [4.452, 9.175, 12.346], [3.37, 1.353, 16.046], [8.068, 10.004, 15.581], [1.804, 3.391, 15.444], [10.429, 1.639, 10.982], [8.558, 4.604, 9.964], [4.265, 10.464, 14.146], [8.624, 2.984, 17.95], [5.419, 4.314, 12.963], [7.81, 3.152, 12.173], [2.326, 9.58, 15.652], [7.588, 2.662, 15.723], [7.445, 6.762, 15.712], [9.581, 1.159, 16.155]]}, "run_times": ["melt and quench of 2 cells with the learned potential PET-MAD, 64 runs (160 atoms): 2,636 to 7,212 s each on 4 vCPUs (AMD EPYC, Intel Xeon).", "r²SCAN relaxation, 127 runs (160 atoms): 93 to 1,221 s each on 16 vCPUs (AMD EPYC, Intel Xeon).", "HSE06 single point, 4 runs (160 atoms): 686 to 1,504 s each on 16 vCPUs (AMD EPYC, Intel Xeon)."]}